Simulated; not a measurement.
{"formula": "V4Ru3Ir", "space_group": "Pmmm", "property": "relaxed structure and formation energy", "method": {"name": "r²SCAN", "program": "dft", "known_error": "On magnetic metals in our tests, it missed measured formation enthalpies by 0.08 eV per atom and volumes by 2% on average. Its competing phases and elements may have used any of our builds. Put on one zero, their energies agreed within 0.13 meV per atom in nine of ten, but about one magnetic run in fifty ended in another state."}, "notes": ["A learned potential took the relaxation's first steps, and DFT finished it. No distortion of lower symmetry was looked for, except any that an order of spins or orbitals brings, so the crystal may be unstable against one.", "The values with spin–orbit coupling rest on a further run, with no atom moved and the spins started along c. All the others leave it out.", "The hull is built from a list of measured and predicted phases of these elements, in the same method. Most of those were relaxed by a learned potential and then loosely by DFT, which in a few left the potential's cell as it was.", "In our tests the cohesive energies of 22 transition metals missed by 0.4 eV per atom on average, and a compound carries its elements' errors in proportion.", "The states at the Fermi level are averaged over about 0.1 eV.", "A label such as V1 counts that element's sites, in the structure's order.", "The formation energy is relative to bcc V, hcp Ru and fcc Ir.", "Our list of phases has no other structure of this formula, so none was compared.", "r²SCAN can give a metal moments that are too large, or that the real one lacks, and can choose the wrong order."], "values": {"formation_energy_eV_per_atom": -0.328, "energy_above_hull_meV_per_atom": 76, "cohesive_energy_eV_per_atom": 5.92, "band_gap_eV": 0.0, "states_at_fermi_level_per_eV_per_atom": 1.08, "unenhanced_sommerfeld_coefficient_mJ_per_K2_per_mol_of_atoms": 2.55, "density_g_per_cm3": 10.66, "volume_Å3_per_atom": 13.61, "magnetic_order": "ferromagnetic", "kind_of_order_is_decided_in_this_method": true, "net_moment_μB_per_formula_unit": 4.24, "formation_energy_with_spin_orbit_eV_per_atom": -0.328, "band_gap_with_spin_orbit_eV": 0.0, "states_at_fermi_level_with_spin_orbit_per_eV_per_atom": 1.09, "dimensions_of_bonding": 3, "is_polar": false, "nearest_neighbours_Å": {"V–Ru": 2.58, "V–Ir": 2.61}, "neighbours": {"V1": "8 Ru at 2.61 Å and 6 V (4 at 2.97 and 2 at 3.03 Å)", "V2": "4 Ru at 2.60 Å, 4 Ir at 2.61 Å and 6 V (4 at 3.02 and 2 at 3.03 Å)", "V3": "6 Ru (2 at 2.58 and 4 at 2.61 Å), 2 Ir at 2.63 Å and 6 V (2 at 2.97, 2 at 3.02 and 2 at 3.03 Å)", "Ru1": "8 V (4 at 2.58 and 4 at 2.61 Å) and 6 Ru (4 at 3.00 and 2 at 3.03 Å)", "Ru2": "8 V (2 at 2.60 and 6 at 2.61 Å), 2 Ir at 2.99 Å and 4 Ru (2 at 3.00 and 2 at 3.03 Å)", "Ir": "8 V (4 at 2.61 and 4 at 2.63 Å), 4 Ru at 2.99 Å and 2 Ir at 3.03 Å"}, "lowest_mixture_of_other_formulas": [{"formula": "V3Ru5", "space_group": "Pbam", "share_of_atoms": 0.6, "formation_energy_eV_per_atom": -0.29, "structure_is_by_analogy": true}, {"formula": "V3Ir", "space_group": "Pm-3n", "share_of_atoms": 0.3, "formation_energy_eV_per_atom": -0.563, "structure_is_from": "the Materials Project"}, {"formula": "VIr", "space_group": "Cmmm", "share_of_atoms": 0.1, "formation_energy_eV_per_atom": -0.605, "structure_is_from": "the Materials Project"}], "energy_above_that_mixture_meV_per_atom": 76}, "structure": {"cell": {"a": 3.033, "b": 4.241, "c": 8.465}, "sites": [["V", "1a", 0, 0, 0], ["V", "1c", 0, 0, 0.5], ["V", "2r", 0, 0.5, 0.2461], ["Ru", "1f", 0.5, 0.5, 0], ["Ru", "2s", 0.5, 0, 0.251], ["Ir", "1h", 0.5, 0.5, 0.5]], "relaxed_in": "r²SCAN", "before_relaxation": {"source": "a calculated one from the Alexandria database", "space_group": "Pmmm", "cell": {"a": 3.362, "b": 4.055, "c": 8.113}, "sites": [["V", "1a", 0, 0, 0], ["V", "1c", 0, 0, 0.5], ["V", "2r", 0, 0.5, 0.2478], ["Ru", "1f", 0.5, 0.5, 0], ["Ru", "2s", 0.5, 0, 0.2529], ["Ir", "1h", 0.5, 0.5, 0.5]]}}, "run_times": {"relaxation_and_ground_state": ["The learned potential PET-OMat, first guess at the structure, which DFT may not use (8 atoms): 10 s on 4 vCPUs (AMD EPYC).", "r²SCAN single point, 12 runs: from 10 s (8 atoms, 80 k-points, spin-polarised) to 75 s (8 atoms, 420 k-points, spin-polarised, light settings) on 4 vCPUs (Intel Xeon), summing to 5.9 min.", "r²SCAN single point, 14 runs (spin-polarised): from 10 s (16 atoms, 210 k-points, light settings) to 91 s (16 atoms, 240 k-points, light settings) on 16 vCPUs, summing to 8.3 min.", "r²SCAN relaxation, 11 runs (spin-polarised): from 11 s (16 atoms, 200 k-points, 2 steps) to 89 s (16 atoms, 400 k-points, 5 steps) on 16 vCPUs, summing to 5.8 min.", "r²SCAN single point, 2 runs (8 atoms, spin-polarised, light settings): 4.4 min (384 k-points) and 7.3 min (420 k-points) on 4 vCPUs (Intel Xeon).", "r²SCAN single point, 6 runs (16 atoms, spin-polarised, light settings): from 24 s to 7.6 min (both of those: 210 k-points) on 16 vCPUs, summing to 22 min.", "r²SCAN single point with band energies (8 atoms, 800 k-points, bands at 342 k-points, spin-polarised): 20 s on 16 vCPUs (AMD EPYC).", "r²SCAN single point with density of states (8 atoms, 216 k-points, 1,728-point k-mesh for the density of states, spin-polarised): 10 s on 16 vCPUs (AMD EPYC).", "r²SCAN+SOC single point with density of states (8 atoms, 216 k-points, 1,728-point k-mesh for the density of states): 39 s on 16 vCPUs (AMD EPYC).", "Together these used 11 vCPU-hours."]}}